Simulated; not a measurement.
{"title": "HF splitting its H–F bond, from starts over TiF₂ and O, on bare tetragonal SrTiO₃(001), TiO₂-ended (after 2 HF)", "sort": "a cation's further halogenation", "process": "chemical etching, by neutral molecules or atoms in a vacuum, with no ions, light or solvent", "equation": "*TiF₂ + HF(g) → *TiF₂–F + H (on 1 O)", "notation": "A star marks an atom that is bound to the rest of the solid, a dot a dangling bond, and (g) one molecule or atom in the gas. A cation is written with every halogen that touches it, shared ones included, and without its other anions, so that isn't its valence.", "surface": "bare tetragonal SrTiO₃(001), TiO₂-ended. The surface had already been through *Ti + *O + HF(g) → *Ti–F + *O–H. Then came *TiF + *O + HF(g) → *TiF–F + *O–H. Each earlier step gave the lowest such product that a search found, whatever its barrier.", "molecules": ["HF, hydrogen fluoride"], "series": [{"series": "A molecule parts over two of the surface's atoms (the etchant: HF; the proton's relay: none; the earlier steps: 2 × HF on one cation; the atoms to which its halves are drawn: a cation and O)", "what_changes": "the surface and its site", "here": "bare tetragonal SrTiO₃(001), TiO₂-ended; Ti and O"}, {"series": "A molecule parts over two of the surface's atoms (the etchant: HF; the proton's relay: none; the surface: bare tetragonal SrTiO₃(001), TiO₂-ended; the atoms to which its halves are drawn: Ti and O; the earlier steps' gas: HF)", "what_changes": "the number of earlier steps on that atom", "here": "2"}, {"series": "A molecule parts over two of the surface's atoms (the etchant: HX; the proton's relay: none; the surface: bare tetragonal SrTiO₃(001), TiO₂-ended; the earlier steps: 2 × HX on one Ti; the atoms to which its halves are drawn: Ti and O)", "what_changes": "the halogen X", "here": "F"}], "method": {"slab": "The slab was cut from the bulk crystal, with 5 planes, of which the lowest 2 are held. Its back is bare and relaxed. For this record DFT relaxed all but the 40 held atoms of the slab's 108 (Sr₁₆Ti₂₄H₂O₆₄F₂), in a periodic cell of 11.00 by 11.00 Å at 90° (1.21 nm²) that is 25 Å high.", "dft": "Plane-wave PAW DFT, with a cutoff of 570 eV (around which the plane waves fade out), a 2×2 mesh of k-points shifted from Γ by 0.5 and 0.5 of a step, Gaussian smearing of 0.01 eV and a dipole correction. Each gas is one molecule in a box, at the same cutoff. Structures were converged on r²SCAN+rVV10's own forces, to 0.03 eV/Å unless a doubt says otherwise, by our optimiser, in which a learned potential only chooses the next point. Each energy is then a single point with a search for lower electronic states, magnetic ones included. The values in HSE06-D3(BJ), rev-vdW-DF2, RPBE and ωB97M-V are such single points on r²SCAN+rVV10's structures, and not those methods' own minima or saddles. RPBE has no dispersion term, so can put a state that dispersion binds, as it does a large adsorbed molecule, far too high.", "search": "Paths were searched with the potential PET-MAD (PET-MAD-S 1.6, learned from r²SCAN without spin), with D3(BJ) added. From 4 choices of reacting atoms it relaxed 97 poses with the bonds half made, tried to climb from 17 of them to saddles, and drove the bonds from 10 other starts, and found 16 paths, repeats included. The choices were of these sorts: over two bonded atoms; over two atoms that aren't bonded. 3 of the lowest paths were then tried in DFT. The record gives one that runs downhill from the gas if there is one, and otherwise the lowest, preferring those without side reactions. Each saddle has a negative curvature in DFT, and was followed down on both sides. A lower path, or another reaction altogether, may exist. Any barrier between the gas and the path's start wasn't searched for in DFT. Beside those counts, a second search from 31 new starts, with another learned potential, offered DFT one further path.", "zero_point_terms": "They are harmonic, from the vibrations of 10 atoms at and around the reacting bonds, with all the others held.", "warnings": "The optimiser's points go through the program's interface for dynamics, which can warn of a trajectory's energy whenever the search jumps to an unrelated structure. A real change of electronic state at a given structure shows against its single point, and is then listed as a doubt."}, "known_errors": ["This sort of step hasn't been checked against measurements. Where 17 saddles from the same search were set against experiments, mostly for small molecules on silicon and metals, r²SCAN+rVV10's energy from the gas was off by 0.38 eV on average (70% of their mean size), and too low in 16.", "In a random 44 steps with a whole barrier, a harder search from another seed moved that by a mean 0.04 eV (3%), and lowered no highest saddle by over 0.05 eV, but in two it found only a barrier 0.3 or 0.5 eV (5 or 48%) higher. Of eight with a partial or stray path, it lowered one by 1.05 eV (75% of those barriers' mean). Of 11 with no barrier, it gave a saddle in one. ", "Energies are electronic ones, extrapolated to no smearing, with no zero-point, thermal or entropy terms and no spin–orbit coupling. They hold for this slab and coverage, and the slab's size wasn't varied for this case.", "A surface that earlier steps prepared may not be in its lowest form. "], "doubts": ["This slab is the plain cut of the crystal's low-temperature form, and leaves out any reconstruction of the real face.", "Some of these results are doubtful; see the notes after them."], "reacting_bonds": {"mechanism_searched": "The molecule's F goes to Ti. Its H is drawn towards O, but may end elsewhere.", "site_and_mechanism": "over two bonded atoms", "bonds_to_form": ["Ti81–F109"], "bonds_to_break": ["F109–H110"], "pairs_that_the_search_drew_together": ["O97–H110"], "bonds_free_to_break_or_stay": ["Ti81–O97"]}, "outcome": "Two saddles were found on the path. The reacting atom loses a halogen on the way, so the path doesn't end in the named product.", "values": [{"quantity": "barrier, on a path to another product", "definition": "The energy of saddle 2 less that of intermediate 1. It's the path's largest rise from a minimum to a later saddle.", "eV": {"r²SCAN+rVV10": 0.36, "HSE06-D3(BJ)": 0.45, "rev-vdW-DF2": 0.37, "RPBE": 0.31, "ωB97M-V": 0.3}, "agreement": "The slab's 4 methods with dispersion span 0.15 eV, or 42% of r²SCAN+rVV10's value.", "zero_point_term_to_add_eV": {"r²SCAN+rVV10": -0.02}}, {"quantity": "saddle's energy from the gas, on a path to another product", "definition": "The energy of saddle 1 less that of the reactants apart. It's negative where the saddle lies below the gas's level. Each method takes its own largest such value, among the sound states that it calculated, so in RPBE it's from the reactants apart to saddle 2.", "eV": {"r²SCAN+rVV10": -0.39, "HSE06-D3(BJ)": -0.33, "rev-vdW-DF2": -0.28, "RPBE": 0.08, "ωB97M-V": -0.34}, "agreement": "The slab's 4 methods with dispersion agree on the sign, and span 0.11 eV, or 28% of r²SCAN+rVV10's value. RPBE, without dispersion, has the opposite sign to r²SCAN+rVV10.", "zero_point_term_to_add_eV": {"r²SCAN+rVV10": 0.05}}, {"quantity": "reverse barrier, with further reactions", "definition": "The energy of saddle 1 less that of the path's end. It's the largest such rise on the way back from the path's end. Each method takes its own largest such value, among the sound states that it calculated, so in RPBE it's from the path's end to saddle 2. It isn't that of the equation as written, since other bonds have changed too (in the path's end, Ti81–F107 parted).", "eV": {"r²SCAN+rVV10": 1.53, "HSE06-D3(BJ)": 1.51, "rev-vdW-DF2": 1.4, "RPBE": 1.46, "ωB97M-V": 1.6}, "agreement": "The slab's 4 methods with dispersion span 0.20 eV, or 13% of r²SCAN+rVV10's value.", "zero_point_term_to_add_eV": {"r²SCAN+rVV10": -0.06}}, {"quantity": "adsorption energy", "definition": "The energy of the path's start less that of the reactants apart. It's negative where the gas binds, before it reacts. Only places near the reacting sites were searched.", "eV": {"HSE06-D3(BJ)": -0.46, "rev-vdW-DF2": -0.45, "RPBE": -0.17, "ωB97M-V": -0.46}, "zero_point_term_to_add_eV": {"r²SCAN+rVV10": 0.08}}, {"quantity": "reaction energy, with further reactions", "definition": "The energy of the path's end less that of the reactants apart. It's negative where the step releases energy. The product is the minimum in which this path ends, and may not be the lowest. It isn't that of the equation as written, since other bonds have changed too (in the path's end, Ti81–F107 parted).", "eV": {"r²SCAN+rVV10": -1.92, "HSE06-D3(BJ)": -1.84, "rev-vdW-DF2": -1.69, "RPBE": -1.38, "ωB97M-V": -1.95}, "agreement": "The slab's 4 methods with dispersion agree on the sign, and span 0.26 eV, or 14% of r²SCAN+rVV10's value. RPBE, without dispersion, has the same sign as r²SCAN+rVV10.", "zero_point_term_to_add_eV": {"r²SCAN+rVV10": 0.11}}], "notes": ["A separate search over sites and conformers found no product of this equation alone that lies more than 0.05 eV below this path's."], "states": {"about": "All of these are r²SCAN+rVV10's, unless a key names another method. An atom's number is its place in the cell, and a bonded neighbour is any atom within about 1.3 times the sum of the covalent radii, which at a saddle can be a mere contact. Energies count from the surface before the step, with any arriving gas far away. An imaginary wavenumber is from DFT's curvature along a direction that the optimiser's model gave, so its size is a lower limit. Stiff vibrations are the harmonic ones above 1300 cm⁻¹, of the atoms around the reacting bonds alone. A slab's gap and edges are those of the whole thin slab at its k-points, surface states and underside included, so they aren't the material's own. Those points omit Γ, so they can overstate even the slab's gap, and serve only to compare states. Where a molecule has no bound empty level, its LUMO is a state of its box. The dipole is the whole cell's, and is positive where its positive end is on top.", "in_order": [{"state": "the surface before the step", "is": "a minimum", "lengths_Å": {"Ti81–O97": 1.79}, "bonded_neighbours_Å": {"Ti81": "O97 1.79, O89 1.83, O102 1.93, O94 2.28, F105 2.07, F107 2.13", "O97": "Ti81 1.79, Ti87 2.22, Sr65 2.49, Sr71 2.64"}, "bader_charges_e": {"Ti81": 2.26, "O97": -1.18}, "gap_eV": {"r²SCAN+rVV10": 1.82, "HSE06-D3(BJ)": 2.98}, "band_edges_from_the_vacuum_eV": {"r²SCAN+rVV10": {"highest_filled": -6.13, "lowest_empty": -4.31}, "HSE06-D3(BJ)": {"highest_filled": -6.84, "lowest_empty": -3.85}}, "dipole_e_Å": -0.32}, {"state": "the arriving gas", "is": "a molecule of HF", "lengths_Å": {"F109–H110": 0.92}, "stiff_vibrations_per_cm": [4095], "bonded_neighbours_Å": {"F109": "H110 0.92", "H110": "F109 0.92"}, "bader_charges_e": {"F109": -0.72, "H110": 0.72}, "homo_lumo_gap_eV": {"r²SCAN+rVV10": 9.73, "HSE06-D3(BJ)": 10.74}}, {"state": "the path's start", "is": "a minimum", "lengths_Å": {"Ti81–F109": 3.64, "F109–H110": 0.95, "O97–H110": 2.64, "Ti81–O97": 1.79}, "stiff_vibrations_per_cm": [3419], "bonded_neighbours_Å": {"Ti81": "O97 1.79, O89 1.82, O102 1.92, O94 2.25, F105 2.05, F107 2.24", "O97": "Ti81 1.79, Ti87 2.22, Sr65 2.50, Sr71 2.80", "F109": "H110 0.95", "H110": "F109 0.95"}, "bader_charges_e": {"Ti81": 2.25, "O97": -1.18, "F109": -0.78, "H110": 0.75, "sum over the atoms from the gas": -0.03}, "gap_eV": {"r²SCAN+rVV10": 1.85, "HSE06-D3(BJ)": 3.01}, "dipole_e_Å": -0.45}, {"state": "saddle 1", "is": "a saddle", "energy_eV": -0.39, "lengths_Å": {"Ti81–F109": 3.32, "F109–H110": 0.94, "O97–H110": 2.07, "Ti81–O97": 1.8}, "angles_deg": {"H110–F109–Ti81": 41, "O97–Ti81–F109": 58}, "imaginary_wavenumber_per_cm": 344, "stiff_vibrations_per_cm": [3733], "bonded_neighbours_Å": {"Ti81": "O97 1.80, O89 1.83, O102 1.92, O94 2.24, F105 2.05, F107 2.19", "O97": "Ti81 1.80, Ti87 2.22, Sr65 2.53, Sr71 2.83", "F109": "H110 0.94", "H110": "F109 0.94"}, "bader_charges_e": {"Ti81": 2.26, "O97": -1.19, "F109": -0.76, "H110": 0.73, "sum over the atoms from the gas": -0.02}, "gap_eV": {"r²SCAN+rVV10": 1.84, "HSE06-D3(BJ)": 3.0}, "dipole_e_Å": -0.44}, {"state": "intermediate 1", "is": "a minimum", "energy_eV": -0.86, "lengths_Å": {"Ti81–F109": 3.35, "F109–H110": 1.46, "O97–H110": 1.02, "Ti81–O97": 1.93}, "stiff_vibrations_per_cm": [2676], "bonded_neighbours_Å": {"Ti81": "O89 1.80, O102 1.90, O97 1.93, O94 2.16, F105 1.97, F107 2.18", "O97": "H110 1.02, Ti81 1.93, Ti87 2.39, Sr65 2.53, Sr71 3.02", "F109": "none", "H110": "O97 1.02"}, "bader_charges_e": {"Ti81": 2.3, "O97": -1.3, "F109": -0.78, "H110": 0.66, "sum over the atoms from the gas": -0.12}, "gap_eV": {"r²SCAN+rVV10": 1.83, "HSE06-D3(BJ)": 2.99}, "dipole_e_Å": -0.52}, {"state": "saddle 2", "is": "a saddle", "energy_eV": -0.5, "lengths_Å": {"Ti81–F109": 2.41, "F109–H110": 1.42, "O97–H110": 1.02, "Ti81–O97": 2.03}, "angles_deg": {"H110–F109–Ti81": 64, "O97–Ti81–F109": 63}, "imaginary_wavenumber_per_cm": 161, "stiff_vibrations_per_cm": [2763], "bonded_neighbours_Å": {"Ti81": "O89 1.79, O102 1.87, O97 2.03, O94 2.53, F105 1.97, F107 2.14, F109 2.41", "O97": "H110 1.02, Ti81 2.03, Ti87 2.22, Sr65 2.43, Sr71 2.75", "F109": "Ti81 2.41", "H110": "O97 1.02"}, "bader_charges_e": {"Ti81": 2.31, "O97": -1.32, "F109": -0.79, "H110": 0.65, "sum over the atoms from the gas": -0.14}, "gap_eV": {"r²SCAN+rVV10": 1.83, "HSE06-D3(BJ)": 2.99}, "dipole_e_Å": -0.47}, {"state": "the path's end", "is": "a minimum", "energy_eV": -1.92, "lengths_Å": {"Ti81–F109": 1.77, "F109–H110": 3.09, "O97–H110": 0.97, "Ti81–O97": 2.04}, "stiff_vibrations_per_cm": [3669], "bonded_neighbours_Å": {"Ti81": "F109 1.77, F105 2.13, O89 1.86, O102 2.00, O94 2.04, O97 2.04", "O97": "H110 0.97, Ti81 2.04, Ti87 2.18, Sr65 2.80, Sr71 2.93", "F109": "Ti81 1.77", "H110": "O97 0.97"}, "bader_charges_e": {"Ti81": 2.33, "O97": -1.27, "F109": -0.61, "H110": 0.6, "sum over the atoms from the gas": -0.01}, "gap_eV": {"r²SCAN+rVV10": 1.82, "HSE06-D3(BJ)": 2.98}, "dipole_e_Å": -0.67, "other_bonds_since_the_reactants": "Ti81–F107 parted"}]}, "structures": {"about": "Positions in Å of the reacting groups and the atoms that hold them, with the vacuum along +z. The minima and saddles are r²SCAN+rVV10's. The slab is periodic in its plane, so two bonded atoms may be printed a cell apart.", "the path's start": "Sr65 2.78 -0.02 11.63; Sr71 5.22 2.66 12.12; Ti81 2.74 -0.18 14.74; Ti87 5.55 -0.16 13.81; O89 1.14 0.61 15.12; O94 4.22 -1.46 13.62; O97 3.65 0.99 13.74; O102 1.63 -1.15 13.51; F105 2.75 -2.05 15.59; F107 4.75 0.01 15.70; F109 4.74 2.49 16.19; H110 4.81 1.56 16.04", "saddle 1": "Sr65 2.78 0.00 11.64; Sr71 5.24 2.65 12.09; Ti81 2.74 -0.20 14.74; Ti87 5.54 -0.15 13.85; O89 1.15 0.64 15.09; O94 4.19 -1.44 13.58; O97 3.66 1.02 13.78; O102 1.62 -1.15 13.51; F105 2.75 -2.06 15.59; F107 4.72 -0.05 15.67; F109 3.87 2.63 16.08; H110 4.19 1.91 15.57", "saddle 2": "Sr65 2.77 -0.03 11.60; Sr71 5.30 2.66 12.02; Ti81 2.62 -0.06 14.89; Ti87 5.54 -0.19 13.86; O89 0.97 0.47 15.31; O94 4.26 -1.45 13.55; O97 3.70 1.04 13.57; O102 1.69 -0.98 13.55; F105 2.73 -1.90 15.60; F107 4.64 0.00 15.61; F109 2.81 2.30 15.33; H110 3.48 1.84 14.16", "the path's end": "Sr65 2.78 -0.01 11.77; Sr71 5.30 2.69 12.05; Ti81 2.63 -0.25 14.92; Ti87 5.67 -0.10 14.03; O89 1.21 0.93 14.65; O94 4.04 -1.21 13.81; O97 3.87 1.14 14.08; O102 1.46 -1.29 13.68; F105 2.62 -2.26 15.62; F107 5.72 -0.10 15.81; F109 2.87 0.09 16.64; H110 3.80 2.04 14.43"}, "notes_on_the_results": {"doubts": ["The search met a form of the surface 0.51 eV below the one that it began from, and energies count from the lower. A state that doesn't share that form may be too high by about as much.", "By the path's end, Ti81–F107 parted too. The search didn't ask for that, and the energies include it.", "One of the potential's lowest adsorbed complexes reacted as DFT relaxed it, by this step or another, so there may be a way with no barrier.", "DFT also followed a path whose top lies 1.03 eV lower. It was passed over for a side reaction or for its product, so there may be an easier way."]}, "run_times": ["search for the lowest product with the learned potential PET-MAD and D3(BJ), 3 runs (106 to 110 atoms): 338 to 851 s each on 16 vCPUs (AMD EPYC, Intel Xeon).", "r²SCAN+rVV10 relaxation, with the learned potential PET-MAD choosing the steps, 15 runs (104 to 110 atoms): 61 to 819 s each on 16 vCPUs (AMD EPYC, Intel Xeon, Intel Xeon 6975P-C).", "r²SCAN+rVV10 single point, with a search for lower electronic states, 20 runs (104 to 110 atoms): 211 to 2,062 s each on 16 vCPUs (AMD EPYC, AMD EPYC 9R45, Intel Xeon).", "r²SCAN+rVV10 relaxation of a molecule in the DFT code, with the learned potential PET-MAD choosing the steps (2 atoms): 11 s on 8 vCPUs (AMD EPYC).", "r²SCAN+rVV10 single point of a molecule in the DFT code, with a search for lower electronic states (2 atoms): 17 s on 8 vCPUs (AMD EPYC).", "relaxations with the learned potential PET-MAD and D3(BJ) (108 atoms): 257 s on 8 vCPUs (Intel Xeon).", "search for the step's paths with the learned potential PET-MAD and D3(BJ) (110 atoms): 3,935 s on 16 vCPUs (AMD EPYC).", "starts for a second search with the learned potential PET-MAD and D3(BJ) (110 atoms): 265 s on 8 vCPUs (Intel Xeon).", "searches for saddles and their ends with a learned potential, and not DFT (110 atoms): 267 s on one shared H100.", "single points on a second search's paths with the learned potential PET-MAD and D3(BJ) (110 atoms): 119 s on 4 vCPUs (Intel Xeon).", "r²SCAN+rVV10 search for saddles and their ends in the DFT code, with the learned potential PET-MAD choosing the steps (110 atoms): 2,723 s on 16 vCPUs (AMD EPYC).", "rev-vdW-DF2 single point of a molecule in the DFT code, with a search for lower electronic states (2 atoms): 9 s on 8 vCPUs (AMD EPYC).", "RPBE single point of a molecule in the DFT code, with a search for lower electronic states (2 atoms): 6 s on 8 vCPUs (AMD EPYC).", "HSE06-D3(BJ) single point of a molecule in the DFT code, with a search for lower electronic states (2 atoms): 12 s on 8 vCPUs (AMD EPYC).", "ωB97M-V single point of a molecule in the DFT code, with a search for lower electronic states (2 atoms): 30 s on 8 vCPUs (AMD EPYC).", "rev-vdW-DF2 single point, with a search for lower electronic states (108 atoms): 178 s on 16 vCPUs (AMD EPYC).", "RPBE single point, with a search for lower electronic states (108 atoms): 202 s on 16 vCPUs (Intel Xeon).", "HSE06-D3(BJ) single point, with a search for lower electronic states (108 atoms): 32 s on one H100.", "ωB97M-V single point, with a search for lower electronic states (108 atoms): 79 s on one H100.", "rev-vdW-DF2 single points on 5 structures in the DFT code, with a search for lower electronic states (110 atoms): 888 s on 16 vCPUs (AMD EPYC).", "RPBE single points on 5 structures in the DFT code, with a search for lower electronic states (110 atoms): 592 s on 16 vCPUs (AMD EPYC).", "HSE06-D3(BJ) single points on 5 structures in the DFT code, with a search for lower electronic states (110 atoms): 181 s on one H100.", "ωB97M-V single points on 5 structures in the DFT code, with a search for lower electronic states (110 atoms): 415 s on one H100.", "r²SCAN+rVV10 force constants by finite differences in the DFT code, 6 runs (108 to 110 atoms): 761 to 1,804 s each on 16 vCPUs (AMD EPYC, Intel Xeon, Intel Xeon 6975P-C).", "r²SCAN+rVV10 force constants by finite differences in the DFT code (2 atoms): 25 s on 8 vCPUs (AMD EPYC)."]}